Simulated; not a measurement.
{"formula": "Rb3Pa2UAs6", "space_group": "C2/m", "property": "Bader charges", "method": {"name": "r²SCAN+rVV10, with Bader's analysis of the density", "program": "our DFT code", "known_error": "In our tests on over 100 crystals, our DFT code's and VASP's mean charges of an element differed by 0.01 e in the median, and by about 0.3 e at most, in perchlorates, where our DFT code's match a calculation with all the electrons."}, "notes": ["A Bader charge is not an oxidation state: in a salt it's usually smaller, and in an alloy it also counts how the atoms share the space.", "Our own script averages the atoms' charges, and gives any maximum of the density on a bond between two like atoms of a non-metal or metalloid to those atoms.", "The values leave out spin–orbit coupling.", "The remaining notes are on the crystal's structure and ground state.", "Few compounds of Pa have been made, so a missing competing phase is likelier than usual.", "A partly filled 5f shell has several states in r²SCAN, and a calculation can end in one that is up to 0.1 eV per atom above the lowest, with another gap and another ranking of the magnetic orders.", "The ground state's moments on uranium are the spins alone, without the orbital moments that spin–orbit coupling brings. The real moments on uranium, and their order, may be quite different, or they may vanish.", "r²SCAN+rVV10 can choose the wrong magnetic order, or give one to a crystal that really has none."], "caution": "The crystal's structure or ground state is in some doubt; see the notes after the results.", "values": {"mean_charges_e": {"Rb": 0.75, "Pa": 1.91, "U": 1.75, "As": -1.31}, "mean_basin_volumes_Å3": {"Rb": 29.4, "Pa": 22.0, "U": 21.7, "As": 36.3}}, "structure": {"cell": {"a": 7.387, "b": 12.795, "c": 8.244, "beta": 107.38}, "sites": [["Rb", "2a", 0, 0, 0], ["Rb", "4g", 0, 0.3332, 0], ["Pa", "4h", 0, 0.1667, 0.5], ["U", "2d", 0, 0.5, 0.5], ["As", "4i", 0.2285, 0, 0.6809], ["As", "8j", 0.2262, 0.3341, 0.6809]], "relaxed_in": "r²SCAN+rVV10", "starting_structure": "a calculated one from the Alexandria database"}, "ground_state": {"method": "r²SCAN+rVV10", "program": "our DFT code", "energy_above_hull_meV_per_atom": 17, "magnetic_order": "ferromagnetic", "kind_of_order_is_decided_in_this_method": false}, "notes_on_the_results": {"notes": ["The remaining notes are on the crystal's structure and ground state.", "The magnetic order is undecided, since the lowest states are too close to rank with confidence. The spins lie 7.4 Å or more apart and hardly couple, so they would be paramagnetic at all but the lowest temperatures.", "At its size, the gap in r²SCAN+rVV10 is typically 20 to 40% too narrow, by our tests, and can be under half the real one."]}, "run_times": {"this_property": ["Our DFT code, r²SCAN+rVV10 single point with Bader charges (12 atoms, 108 k-points, spin-polarised): 60 s on 16 vCPUs (AMD EPYC)."]}}